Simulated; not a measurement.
{"formula": "SrMn(BO3)2", "space_group": "R-3", "property": "refractive index and optical absorption", "method": {"name": "r²SCAN+U by independent particles, moved to HSE06's gap, without excitons, local fields, phonons or spin–orbit coupling", "program": "dft", "known_error": "We have no test on magnets, and in our tests on 54 other crystals with direct gaps over 1.2 eV, it missed the refractive index measured below the gap by 3% on average."}, "notes": ["In a magnet one shift for all transitions is crude, and those within an ion's own shell, which colour many such crystals, are missing.", "The onsets share the error of HSE06's gap. In our tests on 44 magnetic insulators of 3d metals, HSE06 missed the measured gap, mostly an edge of absorption, by 0.7 eV on average, and was usually too wide.", "The remaining notes are on the crystal's structure and ground state.", "In our tests on oxides, the gap in r²SCAN with a U missed measured ones by 0.5 eV on average, and was about as often too wide as too narrow.", "r²SCAN+U can choose the wrong magnetic order, or give one to a crystal that really has none."], "caution": "The crystal's structure or ground state is in some doubt; see the notes after the results.", "values": {"refractive_index_at_long_wavelengths": 2.0, "electronic_permittivity": 3.99, "refractive_index_at_589_nm": 2.09, "refractive_index_at_589_nm_by_polarisation": {"across c": 2.16, "along c": 1.92}, "birefringence_at_long_wavelengths": 0.2, "birefringence_at_589_nm": 0.244, "abbe_number": 14, "onset_of_direct_absorption_at_1_per_μm_eV": 3.73, "onset_above_band_gap_eV": 0.03, "onset_of_direct_absorption_at_10_per_μm_eV": 3.74, "direct_absorption_at_589_nm_per_μm": 0, "efficiency_of_an_ideal_solar_cell_0.5_μm_thick_by_direct_absorption_percent": 0.5}, "structure": {"cell": {"a": 4.793, "c": 16.392}, "sites": [["Sr", "3a", 0, 0, 0], ["Mn", "3b", 0, 0, 0.5], ["B", "6c", 0, 0, 0.229], ["O", "18f", 0.0221, 0.4146, 0.901]], "relaxed_in": "r²SCAN+U (U = 1.7 eV on Mn)", "starting_structure": "a calculated one from the Open Quantum Materials Database"}, "ground_state": {"method": "r²SCAN+U", "program": "dft", "energy_above_hull_meV_per_atom": 18, "magnetic_order": "antiferromagnetic", "kind_of_order_is_decided_in_this_method": false}, "notes_on_the_results": {"notes": ["Every transition is moved up by 1.15 eV, which makes the least direct gap 3.73 eV, as in HSE06. The band gap in HSE06 is 3.70 eV, and without phonons nothing is absorbed between the two.", "The transition across r²SCAN+U's least direct gap is weak: its Kane energy 2|p|²/m is 0.20 eV, as a mean over polarisations (0.12 across c and 0.35 along c). No transition at that point up to 3.0 eV higher has a mean Kane energy of 1 eV. But absorption is strong just above that gap, so the transition across the least direct gap doesn't describe the edge.", "Up to 11 eV, the mean ε₂, smoothed, has 5 peaks, of which the lowest in energy and the most prominent are 4.5 at 4.2 eV, 3.6 at 5.0 eV, 3.6 at 5.7 eV and 3.2 at 10.5 eV.", "The remaining notes are on the crystal's structure and ground state.", "The magnetic order is undecided, since the lowest states are too close to rank with confidence.", "The gap depends on the order: in r²SCAN+U and on the same k-points, another state, with a net moment of 3.0 μB per formula unit, has a gap that is 0.13 eV narrower."]}, "run_times": {"this_property": ["HSE06 single point with band energies (20 atoms, 49 k-points, bands at 5 k-points, spin-polarised): 53 s on 16 vCPUs (AMD EPYC).", "r²SCAN+U single point with independent-particle optics, 2 runs (20 atoms, 256 k-points, spin-polarised): 18 s (1 k-point for the optics, 50 empty bands) and 14 min (72 empty bands) on 16 vCPUs (AMD EPYC).", "Together these used 4.2 vCPU-hours."]}}